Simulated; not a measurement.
{"formula": "Mn3In2F8", "space_group": "C2/m", "property": "Bader charges", "method": {"name": "r²SCAN+U+rVV10 (U = 1.7 eV on Mn), with Bader's analysis of the density", "program": "our DFT code", "known_error": "In our tests on over 100 crystals, our DFT code's and VASP's mean charges of an element differed by 0.01 e in the median, and by about 0.3 e at most, in perchlorates, where our DFT code's match a calculation with all the electrons."}, "notes": ["A Bader charge is not an oxidation state: in a salt it's usually smaller, and in an alloy it also counts how the atoms share the space.", "Our own script averages the atoms' charges, and gives any maximum of the density on a bond between two like atoms of a non-metal or metalloid to those atoms.", "The remaining notes are on the crystal's structure and ground state.", "In our tests on five chlorides and bromides, the gap in r²SCAN with a U was up to 1.5 eV too narrow. We have tested no fluoride, whose gap may be several eV too narrow.", "r²SCAN+U+rVV10 can choose the wrong magnetic order, or give one to a crystal that really has none."], "caution": "The crystal's structure or ground state is in some doubt; see the notes after the results.", "structure": {"cell": {"a": 13.932, "b": 6.368, "c": 5.527, "beta": 108.97}, "sites": [["Mn", "2a", 0, 0, 0], ["Mn", "4h", 0, 0.2587, 0.5], ["In", "4i", 0.3064, 0, 0.8455], ["F", "4i", 0.0775, 0, 0.3972], ["F", "4i", 0.4095, 0, 0.5707], ["F", "8j", 0.0812, 0.2463, 0.8957]], "relaxed_in": "r²SCAN+U+rVV10 (U = 1.7 eV on Mn)", "starting_structure": "a calculated one from the Alexandria database"}, "values": {"mean_charges_e": {"Mn": 1.64, "In": 0.9, "F": -0.84}, "mean_basin_volumes_Å3": {"Mn": 10.1, "In": 35.4, "F": 15.9}}, "ground_state": {"method": "r²SCAN+U+rVV10", "program": "our DFT code", "energy_above_hull_meV_per_atom": 88, "magnetic_order": "antiferromagnetic", "kind_of_order_is_decided_in_this_method": false}, "notes_on_the_results": {"notes": ["The remaining notes are on the crystal's structure and ground state.", "The magnetic order is undecided, since the lowest states are too close to rank with confidence.", "The gap depends on the order: in r²SCAN+U+rVV10 and on the same k-points, another state, with a net moment of 15.0 μB per formula unit, has a gap that is 0.15 eV narrower."]}, "run_times": {"this_property": ["Our DFT code, r²SCAN+U+rVV10 single point with Bader charges (26 atoms, 120 k-points, spin-polarised): 52 s on 16 vCPUs (AMD EPYC)."]}}